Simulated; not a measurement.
{"formula": "Mg5Al", "space_group": "P1", "property": "orbital make-up of the electronic states", "method": {"name": "r²SCAN, with Löwdin's projections of the states", "program": "our DFT code", "known_error": "In our tests on 61 crystals, our DFT code and VASP agreed within 0.05 eV on a centre and 1 point on a share nine times in ten, but another choice of orbitals often changes a share by 10 to 60% of itself, and typically moves a centre by 0.1 eV, or by 0.3 for an early metal's d and 0.7 for a metal's p."}, "notes": ["Our DFT code projects the states on free atoms' orbitals, made orthogonal by Löwdin's method, and our own script averages over energy, so counts and shares are approximate.", "A shell's centre is the mean energy of the middle 80% of its filled states, over all its element's atoms, and its marks are the means around their 10% and 90% points. Its count includes its share of the bonds, so a formally empty shell has one too.", "Energies are from the Fermi level, and states are counted down to −17 eV. A shell may have gaps between its marks, so its centre is a mean and needn't be a level. Weight in a distant band can pull a mark far out, and the centre too.", "Densities of states are of both spins, and are converged to about 5%, except beside narrow peaks and in dips. Those at the Fermi level are averaged over about 0.1 eV, so beside a steep edge they take in its tail."], "caution": "Some of these results are doubtful; see the notes after them.", "structure": {"cell": {"a": 3.137, "b": 5.946, "c": 7.368, "alpha": 104.92, "beta": 89.82, "gamma": 105.25}, "sites": [["Mg", "1a", 0, 0, 0], ["Mg", "1a", 0.0479, 0.1016, 0.6179], ["Mg", "1a", 0.3243, 0.6491, 0.6762], ["Mg", "1a", 0.3763, 0.7564, 0.268], ["Mg", "1a", 0.6592, 0.3204, 0.3332], ["Al", "1a", 0.7172, 0.4358, 0.9466]], "relaxed_in": "r²SCAN", "starting_structure": "a calculated one from the Alexandria database"}, "values": {"filled_shells": {"Al 3p": {"electrons_per_atom": 3.3, "centre_eV": -2.87, "lower_mark_eV": -5.7, "upper_mark_eV": -0.7}}, "states_at_the_fermi_level_per_eV_per_atom": 0.39, "mean_states_per_eV_per_atom_in_ranges_from_the_fermi_level": {"−1.5 to 0 eV": 0.36, "−0.3 to 0 eV": 0.38, "0 to 0.3 eV": 0.38, "0 to 1.5 eV": 0.43}, "shares_at_the_fermi_level_percent": {"Al 3p": 18, "the rest": 82}, "states_at_the_fermi_level_per_eV_per_atom_of_its_element": {"Al 3p": 0.42}}, "ground_state": {"method": "r²SCAN", "program": "our DFT code", "energy_above_hull_meV_per_atom": 31, "magnetic_order": "none"}, "notes_on_the_results": {"notes": ["Within 1.5 eV of the Fermi level the density of states, per eV and atom and averaged over about 0.1 eV, is highest (0.47) at +0.60 eV. Within 1.5 eV of the Fermi level it is lowest (0.32) at −0.45 eV.", "The rest of the states lies in shells that aren't named, such as most elements' outer s, or in no orbital, as between the atoms. At the Fermi level it is so large that the named shells are a poor description. Most metals' empty p shells aren't projected on, so their neighbours' counts and shares take in part of that weight.", "The remaining notes are on the crystal's structure and ground state.", "The crystal's structure is within 0.1 Å of space group Cm."]}, "run_times": {"this_property": ["Our DFT code, r²SCAN single point with density of states (6 atoms, 420 k-points, 2,640-point k-mesh for the density of states): 49 s on 16 vCPUs (AMD EPYC)."]}}